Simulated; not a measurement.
{"formula": "Ni2PdPt2", "space_group": "C2/m", "property": "magnetic ground state among collinear orders", "method": {"name": "r²SCAN", "program": "dft", "known_error": "On metals of V to Ni other than oxides and halides in our tests, it told rightly whether a magnet has a net moment or is an antiferromagnet in 82 of 96, made strong magnets' net moments 14% too large on average, and gave moments to 13 of 22 that have no magnetic order. Its competing phases and elements may have used any of our builds. Put on one zero, their energies agreed within 0.13 meV per atom in nine of ten, but about one magnetic run in fifty ended in another state."}, "notes": ["The moments are spins alone, and a site's is that within a sphere whose radius is about 0.4 of its atom's shortest bond.", "The values with spin–orbit coupling rest on a further run, with no atom moved and the spins started along c. All the others leave it out.", "Moments that are too large can reverse the polarisation's sign, as they do in iron.", "In our tests r²SCAN made most magnetic metals' net moments too large, a few by over half. A weak moment can be several times too large, and even a large one may not be real."], "caution": "Some of these results are doubtful; see the notes after them.", "structure": {"cell": {"a": 8.413, "b": 3.803, "c": 5.856, "beta": 133.52}, "sites": [["Ni", "4i", 0.4069, 0, 0.2117], ["Pd", "2a", 0, 0, 0], ["Pt", "4i", 0.2004, 0, 0.6156]], "relaxed_in": "r²SCAN", "starting_structure": "a calculated one from the Alexandria database"}, "values": {"magnetic_order": "ferromagnetic", "kind_of_order_is_decided_in_this_method": true, "net_moment_μB_per_formula_unit": 2.92, "magnetisation_T": 0.5, "site_moments_μB": {"Ni": 1.01, "Pd": 0.31, "Pt": 0.39}, "spin_polarisation_at_fermi_level_percent": -67, "with_spin_orbit": {"sizes_of_spin_moments_μB": {"Ni": 0.97, "Pd": 0.28, "Pt": 0.36}, "net_spin_moment_μB_per_formula_unit": 2.75}, "without_it_on_the_same_k_points": {"sizes_of_spin_moments_μB": {"Ni": 1.0, "Pd": 0.29, "Pt": 0.38}, "net_spin_moment_μB_per_formula_unit": 2.85}, "list_of_orders": [{"order": "parallel spins", "energy_meV_per_magnetic_atom": 0}, {"order": "spins opposed in none of the Ni–Ni pairs at 2.56 Å, 1/3 of the Ni–Pt pairs at 2.70 Å, none of the Ni–Ni pairs at 2.78 Å and all at 5.44 Å (0.2 μB on Pt)", "energy_meV_per_magnetic_atom": 51}, {"order": "spins opposed in all of the Ni–Ni pairs at 2.56 Å, all at 2.78 Å and all at 5.44 Å (no moment on Pt)", "energy_meV_per_magnetic_atom": 70}]}, "ground_state": {"method": "r²SCAN", "program": "dft", "energy_above_hull_meV_per_atom": 49}, "notes_on_the_results": {"notes": ["By their coarse meshes of k-points, the list's energies can be several meV off.", "The polarisation is averaged over about 0.1 eV, and is negative since it favours the minority spin.", "This is the lowest state found from 26 collinear starts. The list's distances and energies, per Ni, are from rougher runs with fewer k-points, on the structure relaxed from parallel spins. With the two compared states relaxed and with the full k-points, the best other state lies 49 meV per Ni higher. The list leaves out further states, from +75 up."]}}